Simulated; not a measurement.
{"formula": "RhPd2Sn4", "space_group": "R-3m", "property": "optical response and colour of a metal", "method": {"name": "r²SCAN", "program": "dft", "known_error": "In our tests on 21 metals, its reflectance near 633 nm missed the measured one by 4 percentage points in the median, but by 19 to 28 in copper, TiN and AuAl₂, and in an earlier test by 38 in VN."}, "notes": ["The spectrum is that of independent particles, without local fields or spin–orbit coupling. The free electrons' damping isn't calculated, but taken as 0.1 eV. The transitions between bands are smeared by 0.1 eV, and their lifetimes, which would smooth peaks and dips, are left out.", "A reflectance is a flat surface's at normal incidence, and the colour is that of its mirror reflection in daylight. They and ε are means over polarisations. The film is free-standing and has that mean ε, and the sunlight is AM1.5G. The sphere is far smaller than the wavelength, and a value for a range is a mean over photon energy. The dip is the lowest clear local minimum from 390 to 750 nm, and its place is only rough.", "The lowest plasmon is taken as the first energy at which ε₁ rises through zero with an ε₂ under 2, or under 5 if that zero is sharp. The strongest peak of energy loss can lie far higher. Over 8 eV ε₁ often grazes zero, so the plasmon can be many eV wide, and another zero could have counted. Its energy hasn't been tested against measurement."], "values": {"unscreened_plasma_energy_of_free_electrons_eV": 6.22, "least_unscreened_plasma_energy_over_polarisations_eV": 4.53, "polarisation_of_plasmon_and_onset": "across c", "lowest_plasmon_eV": 14.38, "interband_onset_eV": null, "reflectance_percent": {"450 nm": 59, "550 nm": 59, "633 nm": 56, "650 nm": 55}, "permittivity_at_633_nm": {"ε1": -1.2, "ε2": 21}, "dip_in_reflectance": {"wavelength_nm": 700, "reflectance_percent": 53}, "interband_ε2": {"0.5 eV": 28, "0.75 eV": 30, "1 eV": 29, "1.25 eV": 24, "1.5 eV": 16, "2 eV": 21, "3 eV": 14, "5 eV": 7.8}, "plasmonic_quality_−ε1/ε2_at_633_nm": 0.06, "colour_CIELAB": {"L*": 81, "a*": -1, "b*": -1, "C*": 1}, "sunlight_absorbed_by_an_opaque_piece_percent": 36, "daylight_through_a_10_nm_film_percent": 23, "width_of_hyperbolic_range_eV": 0.0, "absorption_of_a_small_sphere_in_water_um2_per_um3": {"400 to 700 nm": 14, "700 to 1350 nm": 5.8}, "mean_interband_ε2_from_800_to_2500_nm": 25}, "structure": {"cell": {"a": 4.205, "c": 28.601}, "sites": [["Rh", "3a", 0, 0, 0], ["Pd", "6c", 0, 0, 0.0965], ["Sn", "6c", 0, 0, 0.1988], ["Sn", "6c", 0, 0, 0.3764]], "relaxed_in": "r²SCAN", "starting_structure": "a calculated one from the Alexandria database"}, "ground_state": {"method": "r²SCAN", "program": "dft", "energy_above_hull_meV_per_atom": 61, "magnetic_order": "none"}, "notes_on_the_results": {"notes": ["The free electrons' plasma energy is 6.22 eV (6.9 across c and 4.5 along c). The plasmon is given for light polarised across c, where the crystal conducts best. With the transitions between bands, the lowest plasmon lies at 14.38 eV, where that polarisation's ε₁ rises through zero and ε₂, with the free electrons' part, is 0.93.", "Up to 8 eV, the mean ε₂ of the transitions between bands has a local peak of 21 at 2.0 eV. For light polarised across c, the ε₂ of the transitions between bands is already over 1 at 0.3 eV, the lowest energy that is looked at, so no onset is given. A clear window, in which it stays under 1 just above the plasmon, is looked for only where the plasmon lies under 5 eV.", "At 633 nm, by axis, ε is −5.7 + 23i across c and 7.8 + 18i along c. Depending on the polarisation, it reflects 61% across c and 47% along c, a contrast of 14 points.", "The absorption of a small sphere of it in water has no strong, clear peak between 0.5 and 5 eV, but rises to 69 μm² per μm³ by 5 eV. The sphere's plasmon needs ε₁ near −3.5 and a small ε₂.", "From 1.26 eV to 2.95 eV, ε₁ is negative for one polarisation and positive for another. But to count as hyperbolic it has to be larger in size than ε₂ in both, and no such range is 0.05 eV wide. Within that stretch it comes nearest at 2.52 eV, where ε is −9.2 + 16i across c and 8.7 + 16i along c."]}, "run_times": {"this_property": ["r²SCAN single point with independent-particle optics (7 atoms, 400 k-points, 115 bands, k·p interpolation between the k-points): 69 s on 4 vCPUs (AMD EPYC)."]}}